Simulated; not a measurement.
{"formula": "Hf3Zr4TiN8", "space_group": "R-3m", "property": "band gap", "method": {"name": "HSE06, without phonons or spin–orbit coupling", "program": "dft", "known_error": "In our tests HSE06 closed several narrow gaps, of up to 0.3 eV, and an optical one of 0.75 eV. A zero can also be false where the real crystal has a lower symmetry."}, "notes": ["The calculation keeps the crystal's symmetry, so it could miss a gap that needs orbitals or charges to order, or atoms to pair."], "structure": {"cell": {"a": 6.39, "c": 15.741}, "sites": [["Hf", "9d", 0.5, 0, 0.5], ["Zr", "3a", 0, 0, 0], ["Zr", "9e", 0.5, 0, 0], ["Ti", "3b", 0, 0, 0.5], ["N", "6c", 0, 0, 0.2466], ["N", "18h", 0.1653, 0.8347, 0.5794]], "relaxed_in": "r²SCAN", "starting_structure": "a calculated one from the Alexandria database"}, "values": {"band_gap_eV": 0.0}, "ground_state": {"method": "r²SCAN", "program": "dft", "energy_above_hull_meV_per_atom": 56, "band_gap_eV": 0.0, "band_gap_with_spin_orbit_eV": 0.0, "magnetic_order": "none"}, "run_times": {"this_property": ["HSE06 single point with band energies (16 atoms, 108 k-points, bands at 10 k-points): 56 s on 16 vCPUs (AMD EPYC).", "HSE06 single point (16 atoms, 108 k-points): 27 s on 16 vCPUs (AMD EPYC).", "Together these used 22 vCPU-minutes."]}}